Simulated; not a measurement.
{"formula": "V8C7", "space_group": "P4_332", "property": "dilute substitutional solute", "of": {"solute": "Si"}, "method": {"name": "r²SCAN supercell, relaxed in a fixed cell and corrected for its strain", "program": "dft", "known_error": "In pure non-magnetic metals, plain r²SCAN missed 22 measured heats of solution by 0.13 eV on average and up to 0.5, 32 changes of volume by 0.6 Å³ and up to 3.8, with transition metals' the worst, and 18 bindings with a vacancy by 0.07 eV and up to 0.2, and all three heats at saturation were 0.3 to 0.7 eV too high; no compound was checked."}, "notes": ["One atom of Si took the place of one of V or C in a supercell of 60 atoms that repeats every 8.3 Å, and the atoms were relaxed in the fixed cell. Each of five unlike sites was calculated.", "An element's sites are numbered in the order in which the structure lists them."], "values": {"replaces": "V", "site": ["V", "24e", 0.1051, 0.1312, 0.8779], "heat_of_solution_from_its_element_eV": 2.41, "chemical_potential_of_the_replaced_atom_for_that_heat_from_its_element_eV": -1.21, "heat_of_solution_at_saturation_eV": 3.01, "change_of_volume_Å3_per_solute_atom": -0.6}, "structure": {"cell": {"a": 8.3}, "sites": [["V", "8c", 0.3783, 0.3783, 0.3783], ["V", "24e", 0.1051, 0.1312, 0.8779], ["C", "4a", 0.125, 0.125, 0.125], ["C", "12d", 0.125, 0.3742, 0.8758], ["C", "12d", 0.125, 0.6293, 0.6207]], "relaxed_in": "r²SCAN", "starting_structure": "a calculated one from the Materials Project"}, "ground_state": {"method": "r²SCAN", "program": "dft", "energy_above_hull_meV_per_atom": 3, "magnetic_order": "none"}, "notes_on_the_results": {"notes": ["Its heat of solution on V2 is 2.41 eV, counted from Si (space group Fd-3m). That is for the growth of the host that favours the solute most, with a chemical potential, counted from the element at 0 K, of −1.21 eV for V, in equilibrium with elemental C and solid V₆C₅ from the Materials Project. The heat would be 2.48 eV on V1, 3.70 eV on C1, 3.78 eV on C2 and 3.94 eV on C3, in the growth that favours each. At saturation the heat on V2 is 3.01 eV, with chemical potentials, counted from the elements at 0 K, of −0.60 eV for Si and −1.21 eV for V, in equilibrium with elemental C, solid V₆C₅ from the Materials Project and solid SiC from the Materials Project. The higher the heat at saturation, the less dissolves.", "With the Si on V2, relaxing moves the nearest atoms: 5 C by 0.05 Å inwards on average. The Si ends 0.03 Å off the site, and as nearest neighbours has 5 C at 1.88 to 2.08 Å. By the cell's stress and the host's bulk modulus, each atom of Si would shrink the crystal by 0.6 Å³, or 6% of a mean atom's volume. This state has no moments, and no run started with one on the solute.", "On V1 the Si would change the volume by −0.9 Å³, and has 6 C at 1.96 to 2.12 Å. On C1 it would change the volume by +11.0 Å³, and has 6 V at 2.22 Å. On C2 it would change the volume by +10.7 Å³, and has 6 V at 2.19 to 2.24 Å. On C3 it would change the volume by +8.7 Å³, and has 6 V at 2.20 to 2.29 Å.", "No site between the atoms was calculated. Each cell was relaxed again after the Si had been pushed 0.3 Å off its place, so that no symmetry could hold it. That gained no more than 0.02 eV. A lower form may still have been missed. Zero-point motion and the entropy of vibrations are left out."]}, "run_times": {"this_property": ["Choice of a supercell: 2 s on 16 vCPUs (AMD EPYC).", "r²SCAN single point (60 atoms, 256 k-points): 39 s on 16 vCPUs (AMD EPYC).", "r²SCAN single point, 12 runs (60 atoms): from 28 s to 3.6 min (both of those: 256 k-points) on 16 vCPUs (AMD EPYC), summing to 14 min.", "r²SCAN relaxation in a fixed cell, 15 runs (60 atoms, 32 k-points): from 15 s (5 steps) to 59 s (6 steps) on 16 vCPUs (AMD EPYC), summing to 10 min.", "Together these used 6.6 vCPU-hours.", "Its runs, timed or not, include those on the perfect crystal, but not any shared ones behind its elements' energies and its competing phases."]}}